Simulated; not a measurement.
{"formula": "Sc2Pt5Ga", "space_group": "Pbam", "property": "relaxed structure and formation energy", "method": {"name": "r²SCAN", "program": "our DFT code", "known_error": "On alloys and other crystals with few anions or none in our tests, it missed measured formation enthalpies by 0.05 eV per atom and volumes by 1.5% on average. Its competing phases and elements may have used any of our builds. Put on one zero, their energies agreed within 0.13 meV per atom in nine of ten, but about one magnetic run in fifty ended in another state."}, "notes": ["A learned potential took the relaxation's first steps, and DFT finished it. No distortion of lower symmetry was looked for, except any that an order of spins or orbitals brings, so the crystal may be unstable against one.", "The values with spin–orbit coupling rest on a further run, with no atom moved. All the others leave it out. In our tests on six compounds, our DFT code and VASP differed by 0.01 eV per atom on average in the coupling's effect on the formation energy.", "The hull is built from a list of measured and predicted phases of these elements, in the same method. Most of those were relaxed by a learned potential and then loosely by DFT, which in a few left the potential's cell as it was.", "In our tests the cohesive energies of 22 transition metals missed by 0.4 eV per atom on average, and a compound carries its elements' errors in proportion.", "The states at the Fermi level are averaged over about 0.1 eV.", "A label such as Pt1 counts that element's sites, in the structure's order.", "The formation energy is relative to hcp Sc (ferromagnetic in r²SCAN, unlike the real metal; the moments lower that metal by about 40 meV per Sc atom), fcc Pt and α-Ga.", "Our list of phases has no other structure of this formula, so none was compared."], "values": {"formation_energy_eV_per_atom": -1.111, "energy_above_hull_meV_per_atom": 5, "cohesive_energy_eV_per_atom": 6.02, "band_gap_eV": 0.0, "states_at_fermi_level_per_eV_per_atom": 0.51, "unenhanced_sommerfeld_coefficient_mJ_per_K2_per_mol_of_atoms": 1.21, "density_g_per_cm3": 14.89, "volume_Å3_per_atom": 15.82, "magnetic_order": "none", "formation_energy_with_spin_orbit_eV_per_atom": -1.078, "band_gap_with_spin_orbit_eV": 0.0, "states_at_fermi_level_with_spin_orbit_per_eV_per_atom": 0.48, "dimensions_of_bonding": 3, "is_polar": false, "nearest_neighbours_Å": {"Pt–Ga": 2.63, "Sc–Pt": 2.74}, "neighbours": {"Sc": "10 Pt at 2.74 to 2.87 Å and 2 Ga at 3.04 Å [cuboctahedron]", "Pt1": "4 Sc at 2.77 Å, 2 Ga at 2.82 Å and 6 Pt (2 at 2.86 and 4 at 2.88 Å) [cuboctahedron]", "Pt2": "2 Ga at 2.63 Å, 4 Sc at 2.80 to 2.87 Å and 6 Pt (2 at 2.88, 2 at 2.89 and 2 at 2.92 Å) [cuboctahedron]", "Pt3": "4 Sc (2 at 2.74 and 2 at 2.76 Å), 1 Ga at 2.77 Å and 7 Pt at 2.82 to 2.92 Å [cuboctahedron]", "Ga": "8 Pt (4 at 2.63, 2 at 2.77 and 2 at 2.82 Å) and 4 Sc at 3.04 Å [cuboctahedron]"}, "shortest_distances_of_other_pairs_Å": {"Sc–Sc": 3.78}, "lowest_mixture_of_other_formulas": [{"formula": "ScPt3", "space_group": "Pm-3m", "share_of_atoms": 0.583, "formation_energy_eV_per_atom": -1.119, "structure_is_from": "the Materials Project"}, {"formula": "Sc4Pt7Ga6", "space_group": "Im-3m", "share_of_atoms": 0.354, "formation_energy_eV_per_atom": -1.093, "structure_is_from": "Alexandria"}, {"formula": "ScPt2", "space_group": "I4_1/amd", "share_of_atoms": 0.062, "formation_energy_eV_per_atom": -1.218, "structure_is_from": "Alexandria"}], "energy_above_that_mixture_meV_per_atom": 5}, "structure": {"cell": {"a": 5.636, "b": 11.213, "c": 4.006}, "sites": [["Sc", "4g", 0.2012, 0.1379, 0], ["Pt", "2b", 0, 0, 0.5], ["Pt", "4g", 0.2067, 0.3898, 0], ["Pt", "4h", 0.0456, 0.7462, 0.5], ["Ga", "2d", 0, 0.5, 0.5]], "relaxed_in": "r²SCAN", "before_relaxation": {"source": "a calculated one from the Alexandria database", "space_group": "Pbam", "cell": {"a": 5.667, "b": 11.313, "c": 4.039}, "sites": [["Sc", "4g", 0.2013, 0.1379, 0], ["Pt", "2b", 0, 0, 0.5], ["Pt", "4g", 0.2066, 0.3893, 0], ["Pt", "4h", 0.046, 0.7468, 0.5], ["Ga", "2d", 0, 0.5, 0.5]]}}, "notes_on_the_results": {"notes": ["The relaxed crystal is itself among the listed phases, one from Alexandria.", "No lower state came from starting with parallel spins."]}, "run_times": {"relaxation_and_ground_state": ["The learned potential PET-MAD, first guess at the structure, which DFT may not use (16 atoms): 13 s on 4 vCPUs (Intel Xeon).", "Our DFT code, r²SCAN single point, 4 runs (16 atoms): from 12 s (32 k-points, spin-polarised) to 44 s (378 k-points) on 4 vCPUs, summing to 97 s.", "Our DFT code, r²SCAN single point (16 atoms, 140 k-points, spin-polarised, light settings): 13 s on 16 vCPUs (AMD EPYC).", "Our DFT code, r²SCAN relaxation (16 atoms, 168 k-points, 6 steps): 23 s on 16 vCPUs (AMD EPYC).", "Our DFT code, r²SCAN relaxation (16 atoms, 378 k-points, 4 steps): 72 s on 4 vCPUs (Intel Xeon 6975P-C).", "Our DFT code, r²SCAN single point with band energies (16 atoms, 180 k-points, bands at 170 k-points): 3 s on one H100 GPU.", "Our DFT code, r²SCAN single point with density of states (16 atoms, 72 k-points, 576-point k-mesh for the density of states): 40 s on 4 vCPUs (Intel Xeon Platinum 8488C).", "Our DFT code, r²SCAN+SOC single point with density of states (16 atoms, 72 k-points, 576-point k-mesh for the density of states): 4 s on one H100 GPU.", "Together these used 24 vCPU-minutes and 7 s of an H100."]}}